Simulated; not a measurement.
{"formula": "FePt9Ga2", "space_group": "P4/mmm", "property": "magnetic ground state among collinear orders", "method": {"name": "r²SCAN", "program": "dft", "known_error": "On metals of V to Ni other than oxides and halides in our tests, it told rightly whether a magnet has a net moment or is an antiferromagnet in 82 of 96, made strong magnets' net moments 14% too large on average, and gave moments to 13 of 22 that have no magnetic order. Its competing phases and elements may have used any of our builds. Put on one zero, their energies agreed within 0.13 meV per atom in nine of ten, but about one magnetic run in fifty ended in another state."}, "notes": ["The moments are spins alone, and a site's is that within a sphere whose radius is about 0.4 of its atom's shortest bond.", "A label such as Pt4 counts that element's sites, in the structure's order.", "The values with spin–orbit coupling rest on a further run, with no atom moved and the spins started along c. All the others leave it out.", "r²SCAN puts the magnetic metals Cr, Fe and Co too low in energy beside many of their compounds, so one that has been made can seem unstable, most of all where that element is among its competing phases.", "Plain r²SCAN's moments in the antiferromagnetic metals that we tested were about right where the measured ones are large, but 1 to 2 μB too high where those are about 2 μB or less. Plain r²SCAN also gives moments, small or large, to many metals that have no magnetic order."], "caution": "Some of these results are doubtful; see the notes after them.", "values": {"magnetic_order": "antiferromagnetic", "kind_of_order_is_decided_in_this_method": true, "net_moment_μB_per_formula_unit": 0.0, "site_moments_μB": {"Fe": [3.64, -3.64], "Pt4": [0.1, -0.1, 0.0]}, "with_spin_orbit": {"sizes_of_spin_moments_μB": {"Fe": 3.62}}, "without_it_on_the_same_k_points": {"sizes_of_spin_moments_μB": {"Fe": 3.64}}, "list_of_orders": [{"order": "the ground state's order (spins opposed in half of the Fe–Fe pairs at 3.90 Å and none at 11.71 Å)", "energy_meV_per_magnetic_atom": -50}, {"order": "spins opposed in half of the Fe–Fe pairs at 3.90 Å and all at 11.71 Å", "energy_meV_per_magnetic_atom": -50}, {"order": "spins opposed in all of the Fe–Fe pairs at 3.90 Å and all at 11.71 Å", "energy_meV_per_magnetic_atom": -10.8}, {"order": "spins opposed in all of the Fe–Fe pairs at 3.90 Å and none at 11.71 Å", "energy_meV_per_magnetic_atom": -1.2}, {"order": "parallel spins", "energy_meV_per_magnetic_atom": 0}]}, "structure": {"cell": {"a": 3.898, "c": 11.723}, "sites": [["Fe", "1a", 0, 0, 0], ["Pt", "1c", 0.5, 0.5, 0], ["Pt", "2e", 0, 0.5, 0.5], ["Pt", "2h", 0.5, 0.5, 0.3328], ["Pt", "4i", 0, 0.5, 0.1646], ["Ga", "2g", 0, 0, 0.3336]], "relaxed_in": "r²SCAN", "starting_structure": "a calculated one from the Alexandria database"}, "ground_state": {"method": "r²SCAN", "program": "dft", "energy_above_hull_meV_per_atom": 12}, "notes_on_the_results": {"notes": ["By their coarse meshes of k-points, the list's energies can be several meV off.", "Spins are opposed in half of the Fe–Fe pairs at 3.90 Å and in all at 5.51 Å. The spins form alternating (100) layers, 3.9 Å apart.", "This is the lowest state found from eight collinear starts. The list's distances and energies, per Fe, are from rougher runs with fewer k-points, on the structure relaxed from parallel spins. With the two compared states relaxed and with the full k-points, this state lies 48 meV per Fe below parallel spins. The list leaves out further states, from +18.6 up."]}}